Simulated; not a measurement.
{"formula": "ScInSnI6", "space_group": "P312", "property": "spin–orbit splittings at the band edges", "method": {"name": "r²SCAN with spin–orbit coupling", "program": "dft", "known_error": "In our tests on 11 semiconductors with no atom heavier than tellurium, r²SCAN's split-off energies were typically 5% under the measured ones (in Carrier and Wei, arXiv:cond-mat/0403409), while its gaps are usually too narrow, and its spin splittings have had only one test against measurement (Sakano et al., arXiv:1205.3005)."}, "notes": ["The bands, and so the gap, were made self-consistent with spin–orbit coupling, with no atom moved.", "Coordinates of k are in the reciprocal axes of the conventional cell.", "The remaining notes are on the crystal's structure and ground state.", "The gap of a halide in r²SCAN+rVV10 is typically 25 to 35% too narrow, by our tests.", "With spin–orbit coupling a gap in r²SCAN+rVV10 is usually too narrow, so it needn't be nearer the real one than the gap without."], "values": {"r²SCAN_gap_without_the_coupling_eV": 1.77, "r²SCAN_gap_with_the_coupling_eV": 1.65, "valence_top_at": "near k = (0, 0, 0.21)", "conduction_bottom_at": "near k = (0.67, −0.33, 0.37)", "valence_spin_splitting_meV": 190, "valence_spin_splitting_coefficient_α_eV_Å": 0.61, "conduction_spin_splitting_meV": 33}, "structure": {"cell": {"a": 7.764, "c": 7.182}, "sites": [["Sc", "1a", 0, 0, 0], ["In", "1d", "1/3", "2/3", 0.5], ["Sn", "1e", "2/3", "1/3", 0], ["I", "6l", 0.3093, 0.0162, 0.2378]], "relaxed_in": "r²SCAN+rVV10", "starting_structure": "a calculated one from the Alexandria database"}, "ground_state": {"method": "r²SCAN+rVV10", "program": "dft", "energy_above_hull_meV_per_atom": 40, "magnetic_order": "none"}, "notes_on_the_results": {"notes": ["Without the coupling, neither edge is a threefold level that lies clear of the other bands, so no split-off energy is given.", "Spins at the valence edge: the band's two branches lie 193 meV apart. The edge lies 0.182 Å⁻¹ from Γ, where time reversal makes them meet, and 81 meV higher than the band there. Near Γ they part by 2αk, with a linear coefficient α of 0.61 eV Å along [0 0 1] and 0.51 across it. The spins point towards the point or away from it, in a radial pattern, one way where k lies along [0 0 1] and the other way where it lies across that. Their component along any one axis makes up at most 42% of their squared length, with each direction of k weighted by its splitting squared. Rashba's pattern makes up 0% of the spins' squared length, with the same weights.", "Spins at the conduction edge: the band's two branches lie 33 meV apart, with their spins along [0 0 1]. The edge is a valley away from the k-points at which time reversal makes them meet, so it has no linear coefficient. Of such points the band comes nearest to the edge at L, 48 meV higher, near which its branches part by 2αk, with α of 0.11 eV Å along [0 1 2], 0.05 roughly along [0 2 −1], and next to nothing at right angles to both."]}, "run_times": {"this_property": ["r²SCAN single point, 2 runs (9 atoms): 16 s (36 k-points) and 25 s (150 k-points) on 4 vCPUs (Intel Xeon).", "r²SCAN single point with band energies, 4 runs (9 atoms, 36 k-points): from 21 s (bands at 16 k-points) to 36 s (bands at 39 k-points) on 4 vCPUs (Intel Xeon), summing to 1.8 min.", "r²SCAN+SOC single point with band energies (9 atoms, 36 k-points, with a search for the band edges over many further k-points): 56 s on 16 vCPUs (Intel Xeon).", "Together these used 25 vCPU-minutes."]}}